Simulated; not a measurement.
{"formula": "TaNbRu2Sb2", "space_group": "Pm", "property": "band gap", "method": {"name": "HSE06, without phonons or spin–orbit coupling, but for the values that name the coupling", "program": "dft", "known_error": "In our tests on 13 compounds of Ru, Rh or Os without moments, to which it gave under 2.3 eV, HSE06's gap was always wider than the measured one, by 0.35 eV on average."}, "notes": ["HSE06's band edges were sought on its k-mesh, at points where the ground state's bands lie at or near their edges, and where its own levels pointed to a narrower gap. So a place that symmetry doesn't fix is usually taken from those bands, and is only rough.", "The change that spin–orbit coupling makes to the gap is from HSE06 made self-consistent with it.", "Coordinates of k are in the reciprocal axes of the conventional cell."], "structure": {"cell": {"a": 8.709, "b": 4.354, "c": 13.063, "beta": 109.47}, "sites": [["Ta", "1a", 0, 0, 0], ["Ta", "1a", 0.2499, 0, 0.5], ["Ta", "1a", 0.5, 0, 0.0001], ["Ta", "1b", 0.125, 0.5, 0.75], ["Nb", "1a", 0.7503, 0, 0.5003], ["Nb", "1b", 0.3749, 0.5, 0.2501], ["Nb", "1b", 0.6252, 0.5, 0.7503], ["Nb", "1b", 0.8751, 0.5, 0.25], ["Ru", "1a", 0.1876, 0, 0.8751], ["Ru", "1a", 0.437, 0, 0.3753], ["Ru", "1a", 0.6877, 0, 0.8756], ["Ru", "1a", 0.9383, 0, 0.3753], ["Ru", "1b", 0.0623, 0.5, 0.1245], ["Ru", "1b", 0.3118, 0.5, 0.625], ["Ru", "1b", 0.5622, 0.5, 0.1245], ["Ru", "1b", 0.8134, 0.5, 0.6255], ["Sb", "1a", 0.125, 0, 0.25], ["Sb", "1a", 0.3748, 0, 0.7501], ["Sb", "1a", 0.6249, 0, 0.25], ["Sb", "1a", 0.8754, 0, 0.7503], ["Sb", "1b", 0.0004, 0.5, 0.5002], ["Sb", "1b", 0.25, 0.5, -0.0001], ["Sb", "1b", 0.4998, 0.5, 0.5002], ["Sb", "1b", 0.75, 0.5, 0.0001]], "relaxed_in": "r²SCAN", "starting_structure": "a calculated one from the Open Quantum Materials Database"}, "values": {"band_gap_eV": 1.1, "gap_type": "indirect", "valence_top_at": "zone-boundary point k = (0, 0, 0.5)", "conduction_bottom_at": "zone-boundary point k = (0, 0.5, 0.5)", "least_direct_gap_eV": 1.35, "least_direct_gap_at": "near k = (0, 0, 0.23)", "band_gap_with_spin_orbit_eV": 1.09, "least_direct_gap_with_spin_orbit_eV": 1.32}, "ground_state": {"method": "r²SCAN", "program": "dft", "energy_above_hull_meV_per_atom": 0, "band_gap_eV": 0.65, "band_gap_with_spin_orbit_eV": 0.64, "magnetic_order": "none"}, "run_times": {"this_property": ["HSE06 single point with band energies (24 atoms, 36 k-points, bands at 5 k-points): 70 s on 32 vCPUs (Intel Xeon).", "HSE06 single point with band energies (24 atoms, 12 k-points, bands at 3 k-points): 67 s on 16 vCPUs (Intel Xeon).", "HSE06+SOC single point with band energies (24 atoms, 12 k-points, bands at 3 k-points): 5.0 min on 32 vCPUs (Intel Xeon).", "Together these used 3.6 vCPU-hours."]}}